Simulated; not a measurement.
{"formula": "Ca3Zn2Al4", "space_group": "C2/m", "property": "surface energy and work function", "of": {"face": "(2 0 -1)", "termination": "half a plane of Ca, with Zn at 0.41 Å beneath it as cut"}, "method": {"name": "r²SCAN on a slab", "program": "dft", "known_error": "In our r²SCAN tests, work functions were 0.2 eV too low on average and up to 0.7 (37 faces of 16 crystals), and five elements' mean surface energies within 21% of measurement; compounds' are untested."}, "notes": ["The surface stress is rough: in our test on one face of a metal, it went from 0.8 to 1.9 N/m with the mesh and the thickness.", "The cut leaves half of one plane on each side, and a face that ends in a whole plane can have very different values.", "The cut breaks 15.8 Ca–Al (3.06 to 3.32 Å), 15.8 Ca–Zn (3.13 to 3.22 Å), 5.3 Zn–Al (2.67 Å) and 2.6 Ca–Ca (3.63 Å) bonds per nm², for the two new faces together.", "The slab is bare and stoichiometric. A learned potential (PET-OMat) chose its cut and starting positions, from which r²SCAN relaxed it. A reconstruction may have been missed, and no other thickness was tried."], "caution": "Some of these results are doubtful; see the notes after them.", "values": {"surface_energy_J_per_m2": 0.97, "work_function_eV": 2.87, "tensile_surface_stress_averaged_over_directions_N_per_m": 1.1, "outer_atoms_move_out_from_slab_middle_A": {"Ca": 0.11}}, "structure": {"cell": {"a": 10.735, "b": 4.563, "c": 8.768, "beta": 112.55}, "sites": [["Ca", "2a", 0, 0, 0], ["Ca", "4i", 0.3217, 0, 0.3497], ["Zn", "4i", 0.407, 0, 0.7361], ["Al", "4i", 0.0211, 0, 0.3581], ["Al", "4i", 0.2583, 0, 0.9196]], "relaxed_in": "r²SCAN", "starting_structure": "a calculated one from the Alexandria database", "slab": {"atoms": 54, "thickness_A": 15.6, "surface_cell": {"a": 4.56, "b": 16.68, "gamma": 90.0}}}, "ground_state": {"method": "r²SCAN", "program": "dft", "energy_above_hull_meV_per_atom": 28, "magnetic_order": "none"}, "notes_on_the_results": {"notes": ["Relaxing forms new Zn–Al bonds of 2.61 Å in place of severed ones.", "It moves Zn atoms by up to 1.2 Å, so the values are of a face that has rearranged, and may no longer end as it was cut.", "Another cut of this face gives 0.99 J/m², as the mean of its two sides."]}, "run_times": {"this_property": ["The learned potential PET-OMat, first guess at the structure, which DFT may not use (9 atoms): 7 s on 4 vCPUs (AMD EPYC).", "The learned potential PET-OMat, screening and relaxations of candidate slabs, 3 runs (at most 112 atoms): from 38 s (1 face) to 3.5 min (15 faces) on 16 vCPUs (Intel Xeon), summing to 5.0 min.", "r²SCAN relaxation in a fixed cell, 5 runs (cell with vacuum): from 41 s (27 atoms, 40 k-points, 6 steps) to 2.1 min (54 atoms, 24 k-points, 5 steps) on 16 vCPUs (Intel Xeon), summing to 6.1 min.", "r²SCAN single point, 9 runs: from 22 s (9 atoms, 1,296 k-points) to 1.8 min (54 atoms, 48 k-points, cell with vacuum) on 16 vCPUs, summing to 8.0 min.", "Together these used 5.1 vCPU-hours.", "These runs were for 5 cuts of its faces together."]}}